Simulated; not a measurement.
{"formula": "Ca9CdO10", "space_group": "C2/m", "property": "point defect", "of": {"defect": "La on Ca's site", "site": ["Ca", "4h", 0, 0.301, 0.5]}, "method": {"name": "r²SCAN supercell at one k-point, searched from several starting structures in PBEsol, corrected for its size, and set against HSE06's band edges", "program": "VASP 6.6.1, with our DFT code for the band edges and the permittivity, and pydefect 0.10.1 for the correction"}, "notes": ["Charges from +1 to −1 were calculated, in a supercell of 60 atoms whose images lie 9.6 Å apart. There, at one mean-value k-point, away from Γ, VASP relaxed 13 defect structures with PBEsol, and then, with r²SCAN, the best at each charge that the defect held. A relaxation stops, often at its first step in the second functional, once it is predicted to gain under 4 meV more in the first or 8 meV in the second, and that gain is counted. One that runs out of steps may have up to 50 meV left. The size correction (after Kumagai and Oba) uses a static permittivity of 14.3. Of three sites it is on the one that is lowest at a charge of +1, by 0.02 and 0.02 eV in PBEsol. Its other charges were started only there, and on another site its levels may differ. Of the five sites that Ca has, only three were calculated.", "Where La has a partly filled d or f shell, its levels are less sure, since r²SCAN misplaces such a shell.", "The remaining notes are on the crystal's structure and ground state.", "The gap in r²SCAN is typically 20 to 30% too narrow, by our tests."], "caution": "Some of these results are doubtful; see the notes after them.", "values": {"host_band_gap_eV": 5.09, "stable_charges": [1, 0], "further_charges_may_be_stable": true, "transition_levels": [{"charges": "+1/0", "above_valence_band_eV": null, "below_conduction_band_eV": null}], "formation_energy_with_fermi_level_at_valence_band_top_eV": {"+1": -2.03, "0": null, "-1": 7.41}, "formation_energy_with_fermi_level_in_mid_gap_eV": 0.52, "growth_for_these_energies": {"favours_the_defect": "most", "chemical_potentials_from_elements_at_0_K_eV": {"La": -5.28, "Ca": -3.82}, "in_equilibrium_with": ["elemental Cd", "solid Ca₁₀CdO₁₁ (structure by analogy)", "solid Ca₅CdO₆ from OQMD", "solid La₂O₃ from the Materials Project"]}, "unpaired_electrons": {"+1": 0, "0": 1}}, "structure": {"cell": {"a": 5.859, "b": 16.909, "c": 5.859, "beta": 109.48}, "sites": [["Ca", "2a", 0, 0, 0], ["Ca", "4g", 0, 0.2006, 0], ["Ca", "4g", 0, 0.4008, 0], ["Ca", "4h", 0, 0.0994, 0.5], ["Ca", "4h", 0, 0.301, 0.5], ["Cd", "2d", 0, 0.5, 0.5], ["O", "4i", 0.2477, 0, 0.7522], ["O", "8j", 0.2481, 0.1006, 0.248], ["O", "8j", 0.2501, 0.1998, 0.75]], "relaxed_in": "r²SCAN", "starting_structure": "a guess, made by putting other elements into another crystal's structure, and relaxing or resizing it with learned potentials"}, "ground_state": {"method": "r²SCAN", "program": "our DFT code", "energy_above_hull_meV_per_atom": 0, "magnetic_order": "none"}, "notes_on_the_results": {"notes": ["Aligned by the mean electrostatic potential, HSE06's valence-band top lies 0.70 eV below r²SCAN's, and its conduction-band bottom 0.22 eV above r²SCAN's, whose gap is 4.17 eV with the supercell's settings. Unless it is said below, a deep level stays put while those edges move, so its depth changes by that edge's shift.", "It isn't known whether the defect can turn negative.", "At a charge of +1, it has 6 O at 2.41 Å, where Ca had 6 O at 2.39 Å. At a charge of 0 the defect has the localised electron. 40% of its orbital is on one Cd, with 49% in all on six O nearby. The Cd's 6 bonds to O, of 2.36 to 2.47 Å, lengthen by between 0.10 and 0.24 Å.", "The following capture's numbers are only for information, and aren't settled, since the energy of one of its two charges isn't. At a charge of 0 the defect can capture a hole from the valence-band top, which frees 4.19 eV. The atoms then move, by 2.1 amu^½ Å in mass-weighted distance, and give 1.27 eV to phonons, so the emission peaks at 2.91 eV. Of that relaxation, 0.42 eV is the correction for the cell's size, mostly for the ions' polarisation beyond it. The motion and its forces are only those within the cell. By the forces that set off that motion, the phonons' mean energy is 52 meV, and so the Huang–Rhys factor is 24. That makes the band 0.61 eV wide at half its height in the cold, and 0.69 eV at 300 K. The two states' parabolas cross 1.7 eV up, which is the classical barrier to capture without light. Any error in HSE06's gap passes into these energies.", "At a charge of 0 the electron is loosely trapped. In our tests such ones came out up to 1.1 eV deeper than in HSE06, so that charge's energy and levels aren't settled.", "These numbers aren't settled, and are only for information. With the Fermi level at the valence-band top, the formation energy came out at 2.16 eV at a charge of 0. A localised carrier's energy is from an orbital of the distorted cell without it, and moves with its band edge from r²SCAN to HSE06. Counted from the valence-band top, the runs put the level (+1/0) at 4.19 eV.", "O₂ is taken as no richer than at 1000 K and 1 bar, and all else is at 0 K. With the Fermi level less than 2.03 eV above the valence-band top its energy is below zero, so it would form until it had pushed the Fermi level back.", "Only the nearest neighbours are listed, so longer bonds may be left out. HSE06 often makes so wide a gap too narrow, by a few tenths of an eV or, in the widest, by over 2 eV, so levels may lie further from one edge or both than is given, and one just inside the true gap may be missed. The edges' error also passes into the formation energies of charged states, and of those with a shallow or localised carrier."], "on_the_method": {"known_error": "Twenty donors' levels were 0.15 eV from measured ones on average, but the seven deeper than 0.1 eV were 0.4 off and the worst 1.4; formation energies were 0.5 eV off for Schottky and Frenkel pairs, nearly all in halides, and a like calculation of neutral oxygen vacancies was 0.8 eV off."}}, "run_times": {"this_property": ["Our DFT code, r²SCAN single point (20 atoms, 40 k-points): 22 s on 4 vCPUs (Intel Xeon).", "Our DFT code, HSE06 single point with band energies (20 atoms, 24 k-points, bands at 4 k-points): 3.2 min on 16 vCPUs (Intel Xeon).", "Our DFT code, r²SCAN single point with band energies (20 atoms, 75 k-points, bands at 4 k-points): 43 s on 4 vCPUs (Intel Xeon).", "Our DFT code, r²SCAN DFPT Γ-point phonons, permittivity and Born charges with their ground state (20 atoms, 40 k-points, further k-points of its own for the field's response): 29 s on 16 vCPUs (AMD EPYC).", "pydefect, finite-size charge corrections, 17 runs: 2 to 4 s each on 4 vCPUs, summing to 51 s.", "Its runs, timed or not, include those on the perfect crystal, and any on an element, but not those behind its hull of competing phases."]}}